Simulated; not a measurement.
{"formula": "Sc3AgGa2", "space_group": "P4/mmm", "property": "electric field gradients and quadrupole couplings", "method": {"name": "r²SCAN", "program": "dft", "known_error": "In our tests on 74 crystals, 83 quadrupole couplings of various elements lay typically 10% from the measured ones, and within 25% four times in five, though small ones can be far off."}, "notes": ["The gradients are for atoms at rest. Vzz is the tensor's principal value of largest size. A coupling is the size of eQVzz/h, for the isotope's tabulated quadrupole moment Q (Stone, IAEA, INDC(NDS)-0833, 2021). A site's number counts its element's sites in the structure's order."], "caution": "Some of these results are doubtful; see the notes after them.", "structure": {"cell": {"a": 3.346, "c": 10.238}, "sites": [["Sc", "1a", 0, 0, 0], ["Sc", "2g", 0, 0, 0.3272], ["Ag", "1d", 0.5, 0.5, 0.5], ["Ga", "2h", 0.5, 0.5, 0.1666]], "relaxed_in": "r²SCAN", "starting_structure": "a calculated one from the Alexandria database"}, "values": {"sites": {"Sc1": {"Vzz_1e21_V_per_m2": -0.34, "asymmetry": 0.0, "isotope": "45Sc", "quadrupole_coupling_size_MHz": 1.78, "highest_NQR_line_MHz": 0.382}, "Sc2": {"Vzz_1e21_V_per_m2": -0.32, "asymmetry": 0.0, "isotope": "45Sc", "quadrupole_coupling_size_MHz": 1.72, "highest_NQR_line_MHz": 0.369}, "Ag": {"Vzz_1e21_V_per_m2": 1.07, "asymmetry": 0.0}, "Ga": {"Vzz_1e21_V_per_m2": -1.89, "asymmetry": 0.0, "Vzz_axis": "along c", "isotope": "69Ga", "quadrupole_coupling_size_MHz": 7.82, "highest_NQR_line_MHz": 3.91}}}, "ground_state": {"method": "r²SCAN", "program": "dft", "energy_above_hull_meV_per_atom": 46, "magnetic_order": "none"}, "notes_on_the_results": {"notes": ["By Löwdin's projections, Ga's p orbital along the axis of Vzz holds 0.95 electrons, and the two across it 0.84 each on average. These counts move charge from anions to cations, so they compare only between sites with like neighbours, and to about 0.03 electron. In our tests an imbalance of under 0.2 electron followed the gradient poorly.", "At Sc1, Sc2 and Ag, a coarser mesh of k-points may change the gradient by up to a quarter, or by 0.04 × 10²¹ V/m² where it is small.", "The remaining notes are on the crystal's structure and ground state.", "Another structure of this formula, one from Alexandria in space group P-3m1, lies 17 meV per atom below the crystal."]}, "run_times": {"this_property": ["r²SCAN single point with electric field gradients (6 atoms, 3,380 k-points): 14 s on 16 vCPUs (AMD EPYC).", "r²SCAN single point with electric field gradients (6 atoms, 1,568 k-points): 18 s on 4 vCPUs (AMD EPYC).", "r²SCAN single point (6 atoms, 768 k-points): 14 s on 4 vCPUs (AMD EPYC).", "Together these used 5.9 vCPU-minutes."]}}